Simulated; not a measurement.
{"formula": "Y3Zn3Ga8", "space_group": "Immm", "property": "optical response and colour of a metal", "method": {"name": "r²SCAN", "program": "dft", "known_error": "In our tests on 21 metals, its reflectance near 633 nm missed the measured one by 4 percentage points in the median, but by 19 to 28 in copper, TiN and AuAl₂, and in an earlier test by 38 in VN."}, "notes": ["The spectrum is that of independent particles, without local fields or spin–orbit coupling. The free electrons' damping isn't calculated, but taken as 0.1 eV. The transitions between bands are smeared by 0.1 eV, and their lifetimes, which would smooth peaks and dips, are left out.", "A reflectance is a flat surface's at normal incidence, and the colour is that of its mirror reflection in daylight. They and ε are means over polarisations. The film is free-standing and has that mean ε, and the sunlight is AM1.5G. The sphere is far smaller than the wavelength, and a value for a range is a mean over photon energy. The dip is the lowest clear local minimum from 390 to 750 nm, and its place is only rough.", "The lowest plasmon is taken as the first energy at which ε₁ rises through zero with an ε₂ under 2, or under 5 if that zero is sharp. The strongest peak of energy loss can lie far higher. Over 8 eV ε₁ often grazes zero, so the plasmon can be many eV wide, and another zero could have counted. Its energy hasn't been tested against measurement."], "structure": {"cell": {"a": 4.182, "b": 9.751, "c": 12.514}, "sites": [["Y", "2a", 0, 0, 0], ["Y", "4i", 0, 0, 0.3132], ["Zn", "2d", 0.5, 0, 0.5], ["Zn", "4h", 0, 0.2062, 0.5], ["Ga", "8l", 0, 0.2808, 0.1383], ["Ga", "8l", 0, 0.371, 0.3409]], "relaxed_in": "r²SCAN", "starting_structure": "a calculated one from the Alexandria database"}, "values": {"unscreened_plasma_energy_of_free_electrons_eV": 4.27, "least_unscreened_plasma_energy_over_polarisations_eV": 3.96, "polarisation_of_plasmon_and_onset": "along a", "lowest_plasmon_eV": 14.17, "interband_onset_eV": null, "reflectance_percent": {"450 nm": 62, "550 nm": 60, "633 nm": 60, "650 nm": 60}, "permittivity_at_633_nm": {"ε1": -0.93, "ε2": 28}, "dip_in_reflectance": {"wavelength_nm": 600, "reflectance_percent": 60}, "interband_ε2": {"0.5 eV": 78, "0.75 eV": 46, "1 eV": 41, "1.25 eV": 44, "1.5 eV": 36, "2 eV": 28, "3 eV": 22, "5 eV": 7.0}, "plasmonic_quality_−ε1/ε2_at_633_nm": 0.03, "colour_CIELAB": {"L*": 82, "a*": -1, "b*": -1, "C*": 1}, "sunlight_absorbed_by_an_opaque_piece_percent": 36, "daylight_through_a_10_nm_film_percent": 15, "width_of_hyperbolic_range_eV": 0.0, "absorption_of_a_small_sphere_in_water_um2_per_um3": {"400 to 700 nm": 10, "700 to 1350 nm": 3.8}, "mean_interband_ε2_from_800_to_2500_nm": 45}, "ground_state": {"method": "r²SCAN", "program": "dft", "energy_above_hull_meV_per_atom": 42, "magnetic_order": "none"}, "notes_on_the_results": {"notes": ["The free electrons' plasma energy is 4.27 eV (4.6 along a, 4.0 along b and 4.2 along c). The plasmon is given for light polarised along a, where the crystal conducts best. That polarisation's ε₁ first rises through zero at 1.10 eV, but with an ε₂ of 32 that is too damped to count as a plasmon. The lowest zero that is sharp, or has little loss, is the plasmon at 14.17 eV.", "For light polarised along a, the ε₂ of the transitions between bands is already over 1 at 0.3 eV, the lowest energy that is looked at, so no onset is given. A clear window, in which it stays under 1 just above the plasmon, is looked for only where the plasmon lies under 5 eV.", "At 633 nm, by axis, ε is 4.1 + 28i along a, −4.5 + 26i along b and −2.4 + 32i along c. Depending on the polarisation, it reflects 57% along a, 61% along b and 62% along c, a contrast of 5 points.", "The absorption of a small sphere of it in water has no strong, clear peak between 0.5 and 5 eV, but rises to 63 μm² per μm³ by 5 eV. The sphere's plasmon needs ε₁ near −3.5 and a small ε₂.", "From 0.85 eV to 2.34 eV, ε₁ is negative for one polarisation and positive for another. But to count as hyperbolic it has to be larger in size than ε₂ in both, and no such range is 0.05 eV wide. Within that stretch it comes nearest at 0.98 eV, where ε is −5.3 + 32i along a, −2.7 + 51i along b and 7.8 + 46i along c."]}, "run_times": {"this_property": ["r²SCAN single point with independent-particle optics (14 atoms, 288 k-points, 144-point k-mesh for the optics, 178 bands, k·p interpolation between the k-points): 3.0 min on 4 vCPUs (Intel Xeon)."]}}